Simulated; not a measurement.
{"formula": "TiPdZn6", "space_group": "Amm2", "property": "electric field gradients and quadrupole couplings", "method": {"name": "r²SCAN", "program": "our DFT code", "known_error": "In our tests on 74 crystals, none a known magnet or with a U, 83 quadrupole couplings lay typically 10% from the measured ones, but small ones can be far off, and in four salts with nearly degenerate d orbitals Fe's Mössbauer splittings were mostly 1.6 to 3 times too large."}, "notes": ["The gradients are for atoms at rest. Vzz is the tensor's principal value of largest size. A coupling is the size of eQVzz/h, for the isotope's tabulated quadrupole moment Q (Stone, IAEA, INDC(NDS)-0833, 2021). A site's number counts its element's sites in the structure's order.", "The gradient at Pd is what is left of large parts that cancel. In our repeats of gradients over 0.3 × 10²¹ V/m² that passed our other checks, our DFT code's and VASP's sizes differed by over a quarter at 3 of 36 sites of Pd and 12 of 55 of Pt.", "The remaining notes are on the crystal's structure and ground state.", "r²SCAN can give a metal moments that are too large, or that the real one lacks, and can choose the wrong order."], "caution": "Some of these results are doubtful; see the notes after them.", "values": {"sites": {"Ti": {"Vzz_1e21_V_per_m2": -2.05, "asymmetry": 0.33, "isotope": "49Ti", "quadrupole_coupling_size_MHz": 12.2, "highest_NQR_line_MHz": 2.59}, "Pd": {"Vzz_1e21_V_per_m2": 1.98, "asymmetry": 0.41, "isotope": "105Pd", "quadrupole_coupling_size_MHz": 31.6, "highest_NQR_line_MHz": 9.19}, "Zn1": {"Vzz_1e21_V_per_m2": -3.53, "asymmetry": 0.8, "Vzz_axis": "along b", "isotope": "67Zn", "quadrupole_coupling_size_MHz": 10.4, "highest_NQR_line_MHz": 2.85}, "Zn2": {"Vzz_1e21_V_per_m2": -2.96, "asymmetry": 0.85, "Vzz_axis": "along a", "isotope": "67Zn", "quadrupole_coupling_size_MHz": 8.74, "highest_NQR_line_MHz": 2.37}, "Zn3": {"Vzz_1e21_V_per_m2": -4.28, "asymmetry": 0.42, "Vzz_axis": "towards a neighbouring Ti", "isotope": "67Zn", "quadrupole_coupling_size_MHz": 12.6, "highest_NQR_line_MHz": 3.67}, "Zn4": {"Vzz_1e21_V_per_m2": 2.79, "asymmetry": 0.34, "Vzz_axis": "towards a neighbouring Zn", "isotope": "67Zn", "quadrupole_coupling_size_MHz": 8.24, "highest_NQR_line_MHz": 2.42}}}, "structure": {"cell": {"a": 4.232, "b": 5.889, "c": 9.203}, "sites": [["Ti", "2a", 0, 0, 0], ["Pd", "2b", 0.5, 0, 0.2806], ["Zn", "2a", 0, 0, 0.4684], ["Zn", "2b", 0.5, 0, 0.8146], ["Zn", "4d", 0, 0.2245, 0.7321], ["Zn", "4e", 0.5, 0.2289, 0.5462]], "relaxed_in": "r²SCAN", "starting_structure": "a calculated one from the Alexandria database"}, "ground_state": {"method": "r²SCAN", "program": "our DFT code", "energy_above_hull_meV_per_atom": 80, "magnetic_order": "antiferromagnetic"}, "notes_on_the_results": {"notes": ["At Ti and Pd, a coarser mesh of k-points may change the gradient by up to a quarter, or by 0.04 × 10²¹ V/m² where it is small.", "The gradients are those of the magnetic state, whose order, uneven filling of the orbitals or slight distortion can give a site a gradient or an asymmetry that the structure's symmetry forbids. Where it makes a site's atoms differ, the largest is given. Vzz runs from −4.28 to −3.96 at Zn3. An NQR line leaves out the hyperfine field of that order, which would split it.", "Where the asymmetry is near 1, Vzz's sign and axis say little.", "The remaining notes are on the crystal's structure and ground state.", "Another structure of this formula, one from Alexandria in space group P4/mmm, lies 70 meV per atom below the crystal."]}, "run_times": {"this_property": ["Our DFT code, r²SCAN single point with electric field gradients, 2 runs (16 atoms, spin-polarised): 64 s (441 k-points) and 5.5 min (972 k-points) on 16 vCPUs."]}}